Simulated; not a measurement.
{"formula": "SrAg4Al6", "space_group": "P-6m2", "property": "relaxed structure and formation energy", "method": {"name": "r²SCAN", "program": "dft", "known_error": "On alloys and other crystals with few anions or none in our tests, it missed measured formation enthalpies by 0.05 eV per atom and volumes by 1.5% on average. Its competing phases and elements may have used one too. Put on one zero, their energies agreed within 0.13 meV per atom in nine of ten, but about one magnetic run in fifty ended in another state."}, "notes": ["A learned potential took the relaxation's first steps, and DFT finished it. No distortion of lower symmetry was looked for, except any that an order of spins or orbitals brings, so the crystal may be unstable against one.", "The hull is built from a list of measured and predicted phases of these elements, in the same method. Most of those were relaxed by a learned potential and then loosely by DFT, which in a few left the potential's cell as it was.", "In our tests the cohesive energies of 22 transition metals missed by 0.4 eV per atom on average, and a compound carries its elements' errors in proportion.", "The states at the Fermi level are averaged over about 0.1 eV.", "A label such as Ag1 counts that element's sites, in the structure's order.", "The formation energy is relative to fcc Sr (ferromagnetic in r²SCAN, unlike the real metal; the moments lower it by about 8 meV per atom), fcc Ag and fcc Al.", "Our list of phases has no other structure of this formula, so none was compared."], "structure": {"cell": {"a": 7.466, "c": 4.277}, "sites": [["Sr", "1a", 0, 0, 0], ["Ag", "1c", "1/3", "2/3", 0], ["Ag", "3k", 0.7972, 0.2028, 0.5], ["Al", "3j", 0.5369, 0.4631, 0], ["Al", "3k", 0.2054, 0.7946, 0.5]], "relaxed_in": "r²SCAN", "before_relaxation": {"source": "a calculated one from the Alexandria database", "space_group": "P-6m2", "cell": {"a": 7.57, "c": 4.275}, "sites": [["Sr", "1a", 0, 0, 0], ["Ag", "1c", "1/3", "2/3", 0], ["Ag", "3k", 0.7984, 0.2016, 0.5], ["Al", "3j", 0.5358, 0.4642, 0], ["Al", "3k", 0.2052, 0.7948, 0.5]]}}, "values": {"formation_energy_eV_per_atom": -0.163, "energy_above_hull_meV_per_atom": 17, "cohesive_energy_eV_per_atom": 3.33, "band_gap_eV": 0.0, "states_at_fermi_level_per_eV_per_atom": 0.27, "unenhanced_sommerfeld_coefficient_mJ_per_K2_per_mol_of_atoms": 0.63, "density_g_per_cm3": 5.48, "volume_Å3_per_atom": 18.77, "magnetic_order": "none", "dimensions_of_bonding": 3, "is_polar": false, "nearest_neighbours_Å": {"Ag–Al": 2.63, "Sr–Ag": 3.38}, "neighbours": {"Sr": "6 Ag at 3.38 Å and 12 Al (6 at 3.41 and 6 at 3.76 Å)", "Ag1": "9 Al (3 at 2.63 and 6 at 2.70 Å)", "Ag2": "6 Al (2 at 2.64 and 4 at 2.72 Å), 2 Ag at 2.92 Å and 2 Sr at 3.38 Å", "Al1": "5 Ag (1 at 2.63 and 4 at 2.72 Å), 6 Al (2 at 2.91 and 4 at 3.14 Å) and 2 Sr at 3.76 Å", "Al2": "4 Ag (2 at 2.64 and 2 at 2.70 Å), 6 Al (2 at 2.87 and 4 at 3.14 Å) and 2 Sr at 3.41 Å"}, "lowest_mixture_of_other_formulas": [{"formula": "SrAg2Al3", "space_group": "P6/mmm", "share_of_atoms": 0.545, "formation_energy_eV_per_atom": -0.302, "structure_is_from": "Alexandria"}, {"formula": "AgAl", "space_group": "Pmmn", "share_of_atoms": 0.364, "formation_energy_eV_per_atom": -0.043, "structure_is_from": "Alexandria"}, {"formula": "Al", "share_of_atoms": 0.091}], "energy_above_that_mixture_meV_per_atom": 17}, "notes_on_the_results": {"notes": ["The relaxed crystal is itself among the listed phases, one from Alexandria.", "No lower state came from starting with parallel spins."]}, "run_times": {"relaxation_and_ground_state": ["The learned potential PET-MAD, first guess at the structure, which DFT may not use (11 atoms): 14 s on 4 vCPUs (AMD EPYC).", "r²SCAN single point, 5 runs (11 atoms): from 12 s (200 k-points, light settings) to 26 s (588 k-points) on 4 vCPUs (AMD EPYC), summing to 92 s.", "r²SCAN relaxation, 2 runs (11 atoms): 10 s (225 k-points, 5 steps) and 17 s (588 k-points, 4 steps) on 16 vCPUs (AMD EPYC).", "r²SCAN single point with band energies (11 atoms, 243 k-points, bands at 116 k-points): 15 s on 16 vCPUs (AMD EPYC).", "Together these used 18 vCPU-minutes."]}}